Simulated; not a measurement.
{"material": "PtSb on AlGaAs₂(001)", "family": "metallic compounds on III–V and II–VI semiconductors", "design": {"semiconductor": "AlGaAs2", "face": "(001)", "contact": "PtSb"}, "name": "PtSb on AlGaAs₂(001)", "semiconductor": "AlGaAs2", "semiconductor_face": "(001)", "contact": "PtSb", "contact_structure": "relaxed from COD 1538731", "contact_space_group": "P6_3/mmc", "spin": "none, so any magnetic order is left out", "terminating_element": null, "segregated_element": null, "method": "Periodic cells of alternating semiconductor and contact, each with two interfaces and its own orientation of the contact, which takes the strain. The learned potential PET-MAD chose each cell's endings and arrangement. Our DFT code then relaxed all but the semiconductor's middle in r²SCAN (with that build's own PAW datasets, at 570 eV). That build's own runs of the bulk crystals set its energies and levels against tables of the crystals' lattices, energies of formation and HSE06 band edges. Those tables and the comparison with measurements were made beforehand, with older builds of our DFT code. A barrier joins r²SCAN's Fermi level to the bulk's HSE06 band edges through the electrostatic potential in that middle, with spin–orbit coupling in the valence edge. It and the interface energy are means of the cell's two interfaces. The interface energy is against the bulk semiconductor and the strained contact, whose strain energy is the learned potential's, at the chemical potentials given, which are in the middle of any range that is left free, and against the pure element for any added atoms. That with no reservoir has each cell at the potentials that favour it least, of those that the two crystals allow with the difference between the two mixed elements held as given. A relaxation has settled once its forces are under 0.12 eV/Å and the next step promises under 0.03 eV, or once they are under 0.35 eV/Å and two steps have gained under 0.03 eV.", "check_against_measurements": {"summary": "This method failed its comparison with measurements on such contacts. Against 47 published barriers of cleanly laid contacts on III–V crystals, nearly all pure metals and two on an antimony-covered face, it was 0.30 eV off (root mean square), and 0.19 eV too low on average. The difference between two contacts on one crystal was 0.22 eV off, which is worse than the 0.17 eV of predicting none, though the difference between two semiconductors under one metal did beat that. These compounds, the ordered alloys and interface energies are unchecked. So these values are this method's, and aren't known to be a real contact's.", "properties": {}}, "notes": ["arsenic's chemical potential is against its layers as r²SCAN relaxed them, which lie much further apart than in grey arsenic", "every interface is clean and at 0 K; the search lets the outer 3 to 4 Å of each crystal mix, which for a reactive metal can take up most or all of the contact, as that may be only 11 Å thick", "the search is short and can miss the lowest arrangement, and the barriers have no image lowering or band bending", "the k-mesh is shifted to leave out the zone's centre, so states at a band's very edge aren't sampled; a negative barrier means that the Fermi level lies in the band, and its size is rough", "VASP supplied the band edges' small steps from the k-mesh to the true extrema, and the spin–orbit shift", "the two mixed elements' chemical potentials differ as the energies of formation of AlAs and GaAs do, or as nearly as the contact allows", "AlGaAs₂ is an ordered crystal, which stands for the alloy with equal parts", "a parent compound's calculated gap is 0.2 to 0.4 eV too narrow, so this crystal's is probably narrower than the real alloy's"], "caution": "Some of these results are doubtful; see the notes after them.", "electron_barrier_eV": 0.98, "hole_barrier_eV": 0.76, "hse06_band_gap_eV": 1.74, "interface_energy_J_per_m2": 0.51, "interface_energy_with_no_reservoir_J_per_m2": 0.91, "values_are": "means over the cells", "cells_without_a_result": 0, "barrier_standard_error_eV": 0.1, "barrier_standard_error_is": "from the 0.14 eV by which such a contact's cells usually scatter", "chemical_potentials_against_the_elements_eV": {"Al": -0.79, "Ga": -0.45, "As": -0.45, "Pt": -0.43, "Sb": -0.43}, "cells": [{"contact_face": "(10-10)", "contact_strains_percent": [2.7, 1.9], "area_angstrom2": 96.7, "formula": "Al31As48Ga25Pt40Sb32", "electron_barrier_eV": 0.97, "hole_barrier_eV": 0.77, "interface_energy_J_per_m2": 0.45, "rough_electron_barriers_at_the_semiconductors_upper_and_lower_faces_from_the_field_in_its_middle_eV": [1.04, 0.89], "k_mesh": [6, 2, 1], "largest_force_eV_per_angstrom": 0.101, "relaxation_settled": true, "thickest_mixed_layer_angstrom": 0.0, "contact_atoms": 72, "contact_atoms_over_3.6_angstrom_from_the_semiconductors": 48, "structure_from_the_learned_potential": {"lattice_angstrom": [[4.015, 4.015, 0.0], [-12.044, 12.044, 0.0], [4.862, -0.92, 39.937]], "species": ["Sb", "Sb", "Sb", "Sb", "Sb", "Sb", "Sb", "Sb", "Pt", "Pt", "Pt", "Pt", "Pt", "Pt", "Pt", "Pt", "Al", "Al", "Al", "Al", "Al", "Al", "Al", "As", "As", "As", "As", "As", "As", "Ga", "Ga", "Ga", "Ga", "Ga", "Ga", "As", "As", "As", "As", "As", "As", "Al", "Al", "Al", "Al", "Al", "Al", "As", "As", "As", "As", "As", "As", "Ga", "Ga", "Ga", "Ga", "Ga", "Ga", "As", "As", "As", "As", "As", "As", "Al", "Al", "Al", "Al", "Al", "Al", "As", "As", "As", "As", "As", "As", "Ga", "Ga", "Ga", "Ga", "Ga", "Ga", "As", "As", "As", "As", "As", "As", "Al", "Al", "Al", "Al", "Al", "Al", "As", "As", "As", "As", "As", "As", "Ga", "Ga", "Ga", "Ga", "Ga", "Ga", "As", "As", "As", "As", "As", "As", "Al", "Al", "Al", "Al", "Al", "Al", "Ga", "Pt", "Pt", "Pt", "Pt", "Pt", "Pt", "Pt", "Pt", "Sb", "Sb", "Sb", "Sb", "Sb", "Sb", "Sb", "Sb", "Pt", "Pt", "Pt", "Pt", "Pt", "Pt", "Pt", "Pt", "Sb", "Sb", "Sb", "Sb", "Sb", "Sb", "Sb", "Sb", "Pt", "Pt", "Pt", "Pt", "Pt", "Pt", "Pt", "Pt", "Sb", "Sb", "Sb", "Sb", "Sb", "Sb", "Sb", "Sb", "Pt", "Pt", "Pt", "Pt", "Pt", "Pt", "Pt", "Pt"], "cartesian_positions_angstrom": [[-5.984, 10.029, -14.056], [-0.022, 3.979, -13.9], [-8.853, 13.155, -13.811], [-3.151, 6.872, -13.817], [-2.532, 10.471, -12.701], [-9.466, 9.591, -12.675], [-0.334, 0.618, -12.535], [0.332, 7.291, -12.515], [-5.1, 11.093, -11.762], [-6.901, 8.964, -11.771], [1.29, 4.509, -11.536], [-1.312, 3.574, -11.493], [-2.067, 8.015, -11.528], [-9.965, 12.053, -11.523], [-4.296, 6.375, -11.165], [-7.746, 13.696, -11.175], [-7.492, 11.236, -10.81], [-4.52, 8.829, -10.811], [1.785, 2.314, -10.389], [-1.803, 5.74, -10.347], [-2.015, 2.013, -9.756], [-1.863, 9.412, -9.527], [-10.182, 10.666, -9.52], [-4.029, 9.954, -8.58], [-8.014, 10.13, -8.574], [0.075, 2.04, -8.537], [-8.316, 14.114, -8.525], [-0.075, 5.993, -8.52], [-3.738, 5.964, -8.51], [-8.026, 8.035, -7.182], [-8.05, 12.089, -7.086], [-3.992, 7.998, -7.086], [0.003, 4.012, -7.092], [0.012, 0.088, -7.086], [-0.006, 7.943, -7.073], [-6.008, 12.061, -5.713], [-10.038, 12.044, -5.648], [-2.004, 8.03, -5.645], [-6.032, 8.013, -5.711], [2.011, 4.02, -5.664], [-2.002, 4.008, -5.661], [-6.022, 10.037, -4.256], [-10.037, 10.037, -4.256], [-2.007, 6.022, -4.256], [-6.022, 6.022, -4.256], [2.007, 2.007, -4.256], [-2.007, 2.007, -4.256], [-4.015, 10.037, -2.844], [-8.029, 10.037, -2.844], [0.0, 6.022, -2.844], [-4.015, 6.022, -2.844], [-8.029, 14.051, -2.844], [0.0, 2.007, -2.844], [-8.029, 8.029, -1.422], [-8.029, 12.044, -1.422], [-4.015, 4.015, -1.422], [-4.015, 8.029, -1.422], [0.0, 0.0, -1.422], [0.0, 4.015, -1.422], [-6.022, 12.044, -0.0], [-10.037, 12.044, -0.0], [-2.007, 8.029, -0.0], [-6.022, 8.029, -0.0], [2.007, 4.015, -0.0], [-2.007, 4.015, -0.0], [-6.022, 10.037, 1.411], [-10.037, 10.037, 1.411], [-2.007, 6.022, 1.411], [-6.022, 6.022, 1.411], [2.007, 2.007, 1.411], [-2.007, 2.007, 1.411], [-4.015, 10.037, 2.822], [-8.029, 10.037, 2.822], [0.0, 6.022, 2.822], [-4.015, 6.022, 2.822], [-8.029, 14.051, 2.822], [0.0, 2.007, 2.822], [-8.029, 8.029, 4.245], [-8.029, 12.044, 4.245], [-4.015, 4.015, 4.245], [-4.015, 8.029, 4.245], [0.0, 0.0, 4.245], [0.0, 4.015, 4.245], [-6.02, 12.014, 5.688], [-10.033, 12.028, 5.67], [-2.011, 8.038, 5.675], [-6.021, 8.038, 5.69], [2.006, 4.012, 5.661], [-2.006, 4.02, 5.663], [1.992, 2.002, 7.057], [2.002, 6.025, 7.057], [-10.028, 10.016, 7.071], [-1.998, 6.026, 7.073], [-2.013, 10.042, 7.091], [-6.015, 10.024, 7.138], [-8.036, 14.045, 8.446], [-0.014, 2.021, 8.469], [-4.009, 6.004, 8.479], [0.011, 6.016, 8.483], [-8.054, 10.008, 8.55], [-3.989, 10.029, 8.574], [3.92, 4.01, 9.856], [-8.06, 12.063, 9.893], [-3.933, 4.005, 9.915], [-0.007, 4.018, 9.92], [-3.971, 7.977, 9.939], [-4.016, 12.034, 10.027], [-10.104, 12.287, 11.299], [1.99, 3.969, 11.33], [-1.979, 4.074, 11.372], [-1.937, 7.727, 11.371], [-5.939, 8.019, 11.418], [-6.119, 12.014, 11.405], [-6.662, 14.179, 12.35], [-5.431, 5.861, 12.376], [-1.945, 2.009, 12.633], [1.775, 2.173, 13.067], [-1.74, 5.787, 13.221], [-7.264, 11.545, 13.638], [-4.812, 8.629, 13.65], [-9.713, 11.756, 13.974], [-2.319, 8.279, 14.097], [-0.3, 2.603, 14.322], [-8.066, 13.975, 14.343], [-4.037, 6.091, 14.37], [0.491, 5.24, 14.353], [-7.128, 9.179, 14.618], [-5.019, 11.023, 14.634], [3.11, 4.3, 15.314], [0.26, 7.628, 15.351], [-5.618, 13.56, 15.542], [-6.513, 6.634, 15.545], [-9.282, 12.957, 16.633], [-3.048, 7.212, 16.697], [-0.22, 4.018, 16.714], [-6.124, 10.14, 16.906], [-0.645, 6.621, 17.776], [-3.563, 9.663, 17.884], [-6.725, 12.616, 17.929], [2.223, 3.496, 17.882], [-2.64, 4.56, 17.81], [-5.58, 7.657, 17.955], [-8.717, 10.59, 17.919], [0.262, 1.418, 17.614], [1.823, 6.018, 18.934], [-1.059, 9.147, 19.001], [-4.118, 12.155, 19.068], [-7.287, 15.075, 19.0], [-1.631, 5.573, 20.187], [-4.605, 8.661, 20.285], [-7.695, 11.63, 20.291], [1.269, 2.469, 20.192], [-2.104, 8.129, 21.338], [-5.14, 11.181, 21.389], [-8.246, 14.079, 21.449], [0.817, 4.989, 21.4], [-4.096, 6.102, 21.386], [-7.13, 9.164, 21.47], [-10.266, 12.079, 21.366], [-1.204, 2.998, 21.284], [0.359, 7.546, 22.479], [-2.589, 10.668, 22.514], [-5.645, 13.666, 22.581], [3.262, 4.493, 22.56], [-3.115, 7.119, 23.722], [-6.103, 10.214, 23.799], [-9.23, 13.075, 23.81], [-0.211, 3.953, 23.744], [-3.602, 9.698, 24.85], [-6.677, 12.701, 24.903], [2.225, 3.491, 25.091], [-0.669, 6.516, 24.864], [-5.587, 7.676, 24.897], [-8.595, 10.64, 25.071], [0.286, 1.453, 24.869], [-2.67, 4.504, 24.832]]}, "structure_relaxed_in_r2scan": {"lattice_angstrom": [[4.015, 4.015, 0.0], [-12.044, 12.044, 0.0], [4.834, -0.867, 39.81]], "species": ["Sb", "Sb", "Sb", "Sb", "Sb", "Sb", "Sb", "Sb", "Pt", "Pt", "Pt", "Pt", "Pt", "Pt", "Pt", "Pt", "Al", "Al", "Al", "Al", "Al", "Al", "Al", "As", "As", "As", "As", "As", "As", "Ga", "Ga", "Ga", "Ga", "Ga", "Ga", "As", "As", "As", "As", "As", "As", "Al", "Al", "Al", "Al", "Al", "Al", "As", "As", "As", "As", "As", "As", "Ga", "Ga", "Ga", "Ga", "Ga", "Ga", "As", "As", "As", "As", "As", "As", "Al", "Al", "Al", "Al", "Al", "Al", "As", "As", "As", "As", "As", "As", "Ga", "Ga", "Ga", "Ga", "Ga", "Ga", "As", "As", "As", "As", "As", "As", "Al", "Al", "Al", "Al", "Al", "Al", "As", "As", "As", "As", "As", "As", "Ga", "Ga", "Ga", "Ga", "Ga", "Ga", "As", "As", "As", "As", "As", "As", "Al", "Al", "Al", "Al", "Al", "Al", "Ga", "Pt", "Pt", "Pt", "Pt", "Pt", "Pt", "Pt", "Pt", "Sb", "Sb", "Sb", "Sb", "Sb", "Sb", "Sb", "Sb", "Pt", "Pt", "Pt", "Pt", "Pt", "Pt", "Pt", "Pt", "Sb", "Sb", "Sb", "Sb", "Sb", "Sb", "Sb", "Sb", "Pt", "Pt", "Pt", "Pt", "Pt", "Pt", "Pt", "Pt", "Sb", "Sb", "Sb", "Sb", "Sb", "Sb", "Sb", "Sb", "Pt", "Pt", "Pt", "Pt", "Pt", "Pt", "Pt", "Pt"], "cartesian_positions_angstrom": [[-5.968, 9.988, -14.061], [-0.017, 3.951, -13.842], [-8.841, 13.135, -13.778], [-3.15, 6.824, -13.772], [-2.516, 10.443, -12.685], [-9.441, 9.604, -12.644], [-0.354, 0.539, -12.486], [0.331, 7.224, -12.489], [-5.084, 11.1, -11.803], [-6.9, 8.927, -11.796], [1.294, 4.413, -11.47], [-1.356, 3.701, -11.454], [-2.052, 7.994, -11.508], [-9.981, 12.073, -11.501], [-4.309, 6.396, -11.156], [-7.71, 13.649, -11.2], [-7.454, 11.194, -10.823], [-4.532, 8.846, -10.828], [1.828, 2.286, -10.288], [-1.848, 5.772, -10.234], [-1.999, 2.033, -9.812], [-1.878, 9.41, -9.53], [-10.172, 10.656, -9.531], [-4.035, 9.94, -8.577], [-8.011, 10.142, -8.574], [0.058, 2.027, -8.519], [-8.293, 14.117, -8.504], [-0.044, 6.008, -8.512], [-3.766, 5.961, -8.478], [-8.03, 8.033, -7.197], [-8.05, 12.089, -7.082], [-4.001, 7.998, -7.076], [0.002, 4.014, -7.107], [-0.01, 0.083, -7.065], [0.011, 7.946, -7.051], [-6.004, 12.059, -5.712], [-10.044, 12.045, -5.648], [-2.004, 8.03, -5.645], [-6.045, 8.018, -5.708], [1.993, 4.021, -5.657], [-1.989, 4.008, -5.654], [-6.022, 10.037, -4.256], [-10.037, 10.037, -4.256], [-2.007, 6.022, -4.256], [-6.022, 6.022, -4.256], [2.007, 2.007, -4.256], [-2.007, 2.007, -4.256], [-4.015, 10.037, -2.844], [-8.029, 10.037, -2.844], [0.0, 6.022, -2.844], [-4.015, 6.022, -2.844], [-8.029, 14.051, -2.844], [0.0, 2.007, -2.844], [-8.029, 8.029, -1.422], [-8.029, 12.044, -1.422], [-4.015, 4.015, -1.422], [-4.015, 8.029, -1.422], [0.0, 0.0, -1.422], [0.0, 4.015, -1.422], [-6.022, 12.044, 0.0], [-10.037, 12.044, 0.0], [-2.007, 8.029, 0.0], [-6.022, 8.029, 0.0], [2.007, 4.015, 0.0], [-2.007, 4.015, 0.0], [-6.022, 10.037, 1.411], [-10.037, 10.037, 1.411], [-2.007, 6.022, 1.411], [-6.022, 6.022, 1.411], [2.007, 2.007, 1.411], [-2.007, 2.007, 1.411], [-4.015, 10.037, 2.822], [-8.029, 10.037, 2.822], [0.0, 6.022, 2.822], [-4.015, 6.022, 2.822], [-8.029, 14.051, 2.822], [0.0, 2.007, 2.822], [-8.029, 8.029, 4.245], [-8.029, 12.044, 4.245], [-4.015, 4.015, 4.245], [-4.015, 8.029, 4.245], [0.0, 0.0, 4.245], [0.0, 4.015, 4.245], [-6.021, 12.016, 5.685], [-10.03, 12.023, 5.67], [-2.01, 8.034, 5.663], [-6.023, 8.035, 5.685], [2.015, 3.992, 5.645], [-2.003, 4.005, 5.647], [2.008, 1.993, 7.07], [2.038, 6.0, 7.04], [-10.021, 10.012, 7.089], [-1.982, 6.012, 7.056], [-2.012, 10.035, 7.095], [-6.006, 10.022, 7.145], [-8.028, 14.049, 8.472], [0.006, 2.017, 8.481], [-3.991, 5.988, 8.444], [0.048, 5.955, 8.427], [-8.038, 9.992, 8.562], [-3.989, 10.024, 8.583], [3.922, 4.024, 9.885], [-8.047, 12.052, 9.903], [-3.915, 3.948, 9.815], [0.003, 4.012, 9.946], [-3.936, 7.941, 9.931], [-3.979, 12.024, 10.062], [-10.084, 12.276, 11.303], [1.996, 4.009, 11.374], [-1.998, 4.048, 11.333], [-1.858, 7.734, 11.23], [-5.896, 7.898, 11.433], [-6.11, 12.014, 11.407], [-6.632, 14.169, 12.365], [-5.53, 5.721, 12.503], [-1.944, 2.058, 12.728], [1.801, 2.15, 13.026], [-1.847, 5.921, 13.025], [-7.194, 11.57, 13.662], [-4.909, 8.659, 13.615], [-9.664, 11.758, 13.983], [-2.539, 8.526, 14.46], [-0.208, 2.587, 14.34], [-8.041, 14.005, 14.35], [-3.982, 6.144, 14.347], [0.288, 5.286, 14.232], [-7.172, 9.254, 14.678], [-4.945, 11.002, 14.701], [3.079, 4.309, 15.327], [0.044, 7.651, 15.244], [-5.633, 13.552, 15.555], [-6.43, 6.821, 15.634], [-9.316, 12.904, 16.585], [-3.135, 7.135, 16.811], [-0.264, 4.048, 16.662], [-6.108, 10.184, 16.962], [-0.605, 6.601, 17.757], [-3.591, 9.625, 17.892], [-6.786, 12.645, 17.907], [2.145, 3.6, 17.88], [-2.663, 4.591, 17.841], [-5.66, 7.679, 18.07], [-8.724, 10.566, 17.948], [0.288, 1.453, 17.605], [1.868, 6.094, 18.899], [-1.089, 9.125, 18.968], [-4.174, 12.142, 19.066], [-7.344, 15.099, 18.954], [-1.594, 5.622, 20.155], [-4.659, 8.672, 20.317], [-7.75, 11.61, 20.266], [1.249, 2.491, 20.135], [-2.151, 8.142, 21.28], [-5.223, 11.216, 21.341], [-8.213, 14.067, 21.414], [0.85, 4.983, 21.359], [-4.077, 6.05, 21.343], [-7.145, 9.136, 21.528], [-10.315, 12.135, 21.285], [-1.216, 3.053, 21.24], [0.34, 7.53, 22.408], [-2.61, 10.644, 22.457], [-5.65, 13.716, 22.528], [3.245, 4.486, 22.494], [-3.152, 7.106, 23.66], [-6.109, 10.266, 23.774], [-9.236, 13.105, 23.728], [-0.214, 3.953, 23.681], [-3.623, 9.689, 24.767], [-6.732, 12.744, 24.815], [2.238, 3.502, 25.02], [-0.682, 6.534, 24.749], [-5.616, 7.675, 24.805], [-8.642, 10.663, 24.977], [0.29, 1.456, 24.734], [-2.679, 4.511, 24.752]]}}, {"contact_face": "(10-11)", "contact_strains_percent": [1.3, -3.9], "area_angstrom2": 80.6, "formula": "Al19As35Ga20Pt29Sb30", "electron_barrier_eV": 0.99, "hole_barrier_eV": 0.75, "interface_energy_J_per_m2": 0.58, "k_mesh": [4, 4, 1], "largest_force_eV_per_angstrom": 0.097, "relaxation_settled": true, "thickest_mixed_layer_angstrom": 0.2, "contact_atoms": 59, "contact_atoms_over_3.6_angstrom_from_the_semiconductors": 39, "structure_from_the_learned_potential": {"lattice_angstrom": [[4.015, 8.029, 0.0], [-8.029, 4.015, 0.0], [3.456, -0.361, 36.864]], "species": ["Sb", "Sb", "Sb", "Pt", "Pt", "Pt", "Sb", "Sb", "Pt", "Sb", "Pt", "Sb", "Sb", "Sb", "Pt", "Al", "Pt", "Al", "Al", "Al", "As", "As", "As", "As", "As", "Ga", "Ga", "Ga", "Ga", "Ga", "As", "As", "As", "As", "As", "Al", "Al", "Al", "Al", "Al", "As", "As", "As", "As", "As", "Ga", "Ga", "Ga", "Ga", "Ga", "As", "As", "As", "As", "As", "Al", "Al", "Al", "Al", "Al", "As", "As", "As", "As", "As", "Ga", "Ga", "Ga", "Ga", "Ga", "As", "As", "As", "As", "As", "Al", "Al", "Al", "Al", "Al", "As", "As", "As", "As", "As", "Ga", "Ga", "Ga", "Ga", "Ga", "Pt", "Sb", "Sb", "Sb", "Pt", "Pt", "Pt", "Sb", "Sb", "Sb", "Pt", "Pt", "Pt", "Pt", "Pt", "Pt", "Sb", "Sb", "Sb", "Sb", "Sb", "Sb", "Pt", "Pt", "Pt", "Sb", "Sb", "Sb", "Pt", "Pt", "Pt", "Sb", "Sb", "Sb", "Pt", "Pt", "Pt", "Sb", "Sb", "Sb", "Pt", "Pt", "Pt"], "cartesian_positions_angstrom": [[1.839, 4.445, -14.962], [-2.217, 9.785, -15.03], [-2.255, 3.15, -15.014], [-6.935, 4.032, -13.718], [-3.023, 5.385, -13.631], [1.126, 6.619, -13.56], [0.242, 2.29, -12.534], [0.277, 9.014, -12.487], [-2.258, 9.867, -12.179], [-3.561, 7.543, -12.081], [-2.237, 3.199, -12.112], [-0.684, 5.457, -11.899], [3.236, 6.882, -11.876], [-4.873, 4.214, -11.869], [1.883, 4.302, -11.69], [-5.949, 6.376, -10.11], [-2.063, 6.619, -9.986], [-2.064, 2.188, -9.946], [-2.013, 9.141, -9.846], [2.026, 5.655, -9.655], [0.028, 1.991, -8.668], [-4.012, 6.183, -8.549], [-0.035, 9.968, -8.552], [-0.108, 6.102, -8.516], [-3.932, 9.938, -8.417], [-4.034, 4.063, -7.199], [-0.062, 4.003, -7.153], [-7.982, 4.025, -7.151], [0.065, 8.042, -7.026], [-4.04, 8.018, -6.94], [-6.0, 4.029, -5.702], [1.927, 4.012, -5.65], [2.08, 8.031, -5.667], [-2.049, 4.007, -5.71], [-1.972, 8.026, -5.627], [-2.007, 10.037, -4.256], [-6.022, 6.022, -4.256], [2.007, 6.022, -4.256], [-2.007, 2.007, -4.256], [-2.007, 6.022, -4.256], [0.0, 10.037, -2.844], [-4.015, 6.022, -2.844], [-4.015, 10.037, -2.844], [0.0, 2.007, -2.844], [0.0, 6.022, -2.844], [-4.015, 4.015, -1.422], [-4.015, 8.029, -1.422], [0.0, 0.0, -1.422], [-0.0, 4.015, -1.422], [-0.0, 8.029, -1.422], [-6.022, 4.015, -0.0], [2.007, 4.015, -0.0], [2.007, 8.029, -0.0], [-2.007, 4.015, -0.0], [-2.007, 8.029, -0.0], [-2.007, 10.037, 1.411], [-6.022, 6.022, 1.411], [2.007, 6.022, 1.411], [-2.007, 2.007, 1.411], [-2.007, 6.022, 1.411], [0.0, 10.037, 2.822], [-4.015, 6.022, 2.822], [-4.015, 10.037, 2.822], [0.0, 2.007, 2.822], [0.0, 6.022, 2.822], [-4.015, 4.015, 4.245], [-4.015, 8.029, 4.245], [0.0, 0.0, 4.245], [-0.0, 4.015, 4.245], [-0.0, 8.029, 4.245], [-6.029, 3.945, 5.67], [2.028, 4.024, 5.706], [2.025, 8.014, 5.644], [-2.019, 4.031, 5.675], [-2.025, 8.057, 5.686], [-2.03, 1.988, 7.019], [-2.058, 6.054, 7.076], [2.1, 6.069, 7.122], [-2.103, 10.016, 7.182], [-5.967, 5.955, 7.027], [0.013, 6.097, 8.397], [-0.008, 9.998, 8.487], [-4.033, 6.018, 8.547], [0.01, 2.017, 8.37], [-4.046, 10.004, 8.774], [0.503, 4.085, 9.667], [-0.111, 8.007, 9.89], [-3.571, 3.957, 9.854], [-8.089, 4.184, 9.971], [-4.993, 7.87, 10.012], [-1.457, 3.507, 11.142], [-5.815, 4.331, 11.916], [2.02, 6.884, 12.008], [-2.033, 5.782, 12.168], [-4.582, 6.776, 12.256], [-0.512, 8.001, 12.274], [-0.527, 1.165, 12.259], [0.898, 3.482, 12.634], [-3.013, 8.906, 12.623], [-3.06, 2.109, 12.717], [-3.696, 11.169, 13.804], [0.205, 5.809, 13.885], [-3.815, 4.536, 13.901], [-3.071, 2.338, 15.427], [0.904, 3.657, 15.449], [-3.099, 9.016, 15.403], [-0.507, 1.327, 15.15], [-0.543, 8.05, 15.184], [-4.566, 6.723, 15.226], [-5.644, 3.318, 15.649], [-1.64, 4.664, 15.652], [2.398, 6.003, 15.594], [-2.388, 6.889, 16.988], [1.681, 8.211, 16.954], [-6.39, 5.54, 17.009], [-3.103, 2.428, 18.269], [0.901, 3.769, 18.301], [-3.124, 9.128, 18.293], [-1.647, 4.746, 18.52], [2.351, 6.067, 18.508], [-5.656, 3.387, 18.519], [-4.206, 5.706, 18.792], [-0.183, 7.05, 18.745], [-0.191, 0.328, 18.789], [-0.944, 9.274, 20.065], [-0.961, 2.592, 20.078], [-4.928, 7.985, 20.093], [-1.684, 4.834, 21.398], [2.346, 6.138, 21.484], [-5.691, 3.455, 21.434], [-0.201, 7.109, 21.571], [-0.204, 0.432, 21.653], [-4.255, 5.826, 21.62]]}, "structure_relaxed_in_r2scan": {"lattice_angstrom": [[4.015, 8.029, 0.0], [-8.029, 4.015, 0.0], [3.429, -0.331, 36.849]], "species": ["Sb", "Sb", "Sb", "Pt", "Pt", "Pt", "Sb", "Sb", "Pt", "Sb", "Pt", "Sb", "Sb", "Sb", "Pt", "Al", "Pt", "Al", "Al", "Al", "As", "As", "As", "As", "As", "Ga", "Ga", "Ga", "Ga", "Ga", "As", "As", "As", "As", "As", "Al", "Al", "Al", "Al", "Al", "As", "As", "As", "As", "As", "Ga", "Ga", "Ga", "Ga", "Ga", "As", "As", "As", "As", "As", "Al", "Al", "Al", "Al", "Al", "As", "As", "As", "As", "As", "Ga", "Ga", "Ga", "Ga", "Ga", "As", "As", "As", "As", "As", "Al", "Al", "Al", "Al", "Al", "As", "As", "As", "As", "As", "Ga", "Ga", "Ga", "Ga", "Ga", "Pt", "Sb", "Sb", "Sb", "Pt", "Pt", "Pt", "Sb", "Sb", "Sb", "Pt", "Pt", "Pt", "Pt", "Pt", "Pt", "Sb", "Sb", "Sb", "Sb", "Sb", "Sb", "Pt", "Pt", "Pt", "Sb", "Sb", "Sb", "Pt", "Pt", "Pt", "Sb", "Sb", "Sb", "Pt", "Pt", "Pt", "Sb", "Sb", "Sb", "Pt", "Pt", "Pt"], "cartesian_positions_angstrom": [[1.864, 4.415, -14.936], [-2.193, 9.771, -15.03], [-2.256, 3.149, -14.995], [-6.88, 4.028, -13.76], [-3.011, 5.417, -13.644], [1.188, 6.593, -13.565], [0.241, 2.218, -12.473], [0.285, 8.983, -12.487], [-2.273, 9.823, -12.203], [-3.564, 7.504, -12.033], [-2.256, 3.189, -12.105], [-0.668, 5.437, -11.888], [3.279, 6.913, -11.863], [-4.865, 4.18, -11.824], [1.886, 4.324, -11.701], [-5.966, 6.377, -10.145], [-2.07, 6.596, -9.976], [-2.079, 2.266, -9.913], [-2.037, 9.145, -9.857], [2.026, 5.653, -9.667], [0.032, 2.017, -8.657], [-4.043, 6.179, -8.546], [-0.056, 9.97, -8.539], [-0.09, 6.104, -8.504], [-3.944, 9.945, -8.41], [-4.05, 4.071, -7.196], [-0.057, 4.02, -7.145], [-7.99, 4.034, -7.151], [0.057, 8.043, -7.022], [-4.045, 8.015, -6.938], [-6.01, 4.029, -5.698], [1.926, 4.014, -5.644], [2.075, 8.033, -5.667], [-2.057, 4.01, -5.714], [-1.976, 8.026, -5.627], [-2.007, 10.037, -4.256], [-6.022, 6.022, -4.256], [2.007, 6.022, -4.256], [-2.007, 2.007, -4.256], [-2.007, 6.022, -4.256], [0.0, 10.037, -2.844], [-4.015, 6.022, -2.844], [-4.015, 10.037, -2.844], [0.0, 2.007, -2.844], [0.0, 6.022, -2.844], [-4.015, 4.015, -1.422], [-4.015, 8.029, -1.422], [0.0, 0.0, -1.422], [0.0, 4.015, -1.422], [0.0, 8.029, -1.422], [-6.022, 4.015, 0.0], [2.007, 4.015, 0.0], [2.007, 8.029, 0.0], [-2.007, 4.015, 0.0], [-2.007, 8.029, 0.0], [-2.007, 10.037, 1.411], [-6.022, 6.022, 1.411], [2.007, 6.022, 1.411], [-2.007, 2.007, 1.411], [-2.007, 6.022, 1.411], [0.0, 10.037, 2.822], [-4.015, 6.022, 2.822], [-4.015, 10.037, 2.822], [0.0, 2.007, 2.822], [0.0, 6.022, 2.822], [-4.015, 4.015, 4.245], [-4.015, 8.029, 4.245], [0.0, 0.0, 4.245], [0.0, 4.015, 4.245], [0.0, 8.029, 4.245], [-6.028, 3.945, 5.658], [2.033, 4.032, 5.7], [2.024, 8.013, 5.64], [-2.017, 4.028, 5.663], [-2.026, 8.054, 5.68], [-2.024, 1.987, 7.019], [-2.054, 6.044, 7.073], [2.112, 6.072, 7.139], [-2.098, 10.02, 7.179], [-5.959, 5.955, 7.02], [0.013, 6.086, 8.394], [0.004, 9.978, 8.469], [-4.025, 5.994, 8.534], [0.018, 2.019, 8.351], [-4.025, 10.016, 8.792], [0.506, 4.073, 9.666], [-0.117, 7.992, 9.896], [-3.608, 3.93, 9.851], [-8.091, 4.224, 9.976], [-5.001, 7.837, 9.997], [-1.485, 3.509, 11.125], [-5.795, 4.35, 11.912], [1.986, 6.857, 11.992], [-2.048, 5.788, 12.166], [-4.606, 6.79, 12.291], [-0.529, 8.004, 12.28], [-0.577, 1.143, 12.259], [0.861, 3.475, 12.609], [-3.014, 8.921, 12.617], [-3.094, 2.13, 12.693], [-3.63, 11.208, 13.795], [0.206, 5.795, 13.894], [-3.816, 4.529, 13.917], [-3.059, 2.333, 15.433], [0.868, 3.656, 15.488], [-3.111, 9.024, 15.402], [-0.509, 1.312, 15.154], [-0.547, 8.041, 15.201], [-4.576, 6.72, 15.228], [-5.634, 3.316, 15.654], [-1.653, 4.679, 15.643], [2.391, 6.006, 15.572], [-2.41, 6.884, 16.996], [1.692, 8.215, 16.956], [-6.402, 5.54, 17.007], [-3.1, 2.44, 18.251], [0.891, 3.766, 18.307], [-3.127, 9.127, 18.3], [-1.65, 4.761, 18.541], [2.338, 6.063, 18.492], [-5.662, 3.38, 18.508], [-4.227, 5.713, 18.805], [-0.194, 7.075, 18.71], [-0.193, 0.326, 18.781], [-0.955, 9.286, 20.065], [-0.972, 2.597, 20.067], [-4.91, 8.013, 20.086], [-1.682, 4.842, 21.402], [2.366, 6.128, 21.519], [-5.69, 3.462, 21.442], [-0.168, 7.116, 21.474], [-0.22, 0.438, 21.623], [-4.3, 5.85, 21.613]]}}], "notes_on_the_results": {"notes": ["the search could add or remove atoms at the chemical potentials given, as if from a reservoir, and the interface energy includes what that gained; had the two crystals been their only source, with pure elements left over or the alloy's proportions shifted, the same cells would give 0.91 J/m², or less if those elements reacted in turn", "along (001) this ordered alloy is a stack of pure planes, and the search tried only three of each face's four endings, so which parent compound's layer meets the contact, and a surplus of up to a plane, may come from that limit or from only a slight preference"]}, "run_times": ["structure search with the learned potential PET-MAD, 2 runs (133 to 176 atoms): 617 to 896 s each on 16 vCPUs (AMD EPYC).", "r²SCAN relaxation of a contact's cell in our DFT code (176 atoms): 297 s on 32 vCPUs (AMD EPYC).", "r²SCAN single point of a contact's cell in our DFT code (176 atoms): 123 s on 60 vCPUs (AMD EPYC).", "r²SCAN single point of the bulk semiconductor in our DFT code (4 atoms): 11 s on 16 vCPUs (Intel Xeon).", "r²SCAN single points of the bulk references in our DFT code, 4 runs (1 to 4 atoms): 3 to 27 s each on 8 vCPUs (AMD EPYC, Intel Xeon).", "r²SCAN single points of the bulk references in our DFT code, 3 runs (1 to 4 atoms): 4 to 7 s each on 16 vCPUs (AMD EPYC).", "r²SCAN relaxation of a contact's cell in our DFT code (133 atoms): 118 s on 16 vCPUs (AMD EPYC).", "r²SCAN single point of a contact's cell in our DFT code (133 atoms): 108 s on 32 vCPUs (AMD EPYC)."]}